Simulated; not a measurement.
{"formula": "InSbSe3", "space_group": "Cmc2_1", "property": "second-order optical susceptibility", "method": {"name": "r²SCAN perturbation theory to third order, for the electrons at low frequency with the ions held, on the structure from r²SCAN+rVV10", "program": "The DFT code, with our own scripts for the figures over directions", "known_error": "In our tests on CdTe, ZnGeP₂, GaAs and ZnO, whose gaps in r²SCAN are under 1.5 eV, the largest entries were 1.2, 1.2, 1.35 and 3.2 times those measured with infrared light (ZnO's by Zu et al., arXiv:2304.14532), and a smaller entry was far rougher."}, "notes": ["The response has local fields but no excitons, and keeps r²SCAN's own gap, which is about 0.7 eV on its k-mesh, though a mesh can miss the band edges.", "d is half of χ⁽²⁾, in Voigt's notation with x, y and z along a, b and c. Symmetry, and Kleinman's at low frequency, gives the entries that aren't listed, and all change sign in the inverted crystal.", "A powder's d is Kurtz and Perry's root mean square over orientations, which ignores phase matching. The largest d is a size, without its sign.", "The values leave out spin–orbit coupling."], "caution": "The crystal's structure or ground state is in some doubt; see the notes after the results.", "structure": {"cell": {"a": 3.953, "b": 19.818, "c": 6.822}, "sites": [["In", "4a", 0, 0.1587, 0], ["Sb", "4a", 0, 0.3515, 0.0042], ["Se", "4a", 0, 0.0749, 0.6716], ["Se", "4a", 0, 0.2541, 0.3499], ["Se", "4a", 0, 0.4169, 0.6603]], "relaxed_in": "r²SCAN+rVV10", "starting_structure": "a calculated one from the Alexandria database"}, "values": {"powder_d_pm_per_V": 61.5, "largest_d_with_pump_and_harmonic_polarised_alike_pm_per_V": 90.7, "light_polarised_for_that_d": "along c", "d_pm_per_V": {"d33": 90.7, "d31": -87.9, "d32": 10.0}, "refractive_indices_for_light_polarised": {"along a": 3.724, "along b": 3.048, "along c": 3.509}, "miller_ratio_pm_per_V": 0.048}, "ground_state": {"method": "r²SCAN+rVV10", "program": "dft", "energy_above_hull_meV_per_atom": 22, "magnetic_order": "none"}, "notes_on_the_results": {"notes": ["Miller's ratio is the powder's d over the cube of the mean linear susceptibility. The run bounds its own numerical error at 0.14 pm/V in an entry of d.", "The remaining notes are on the crystal's structure and ground state.", "In a separate calculation of its elastic constants at 0 K, a strain lowered the structure's energy, so it came out mechanically unstable. These values are for it undistorted.", "The crystal lies 22 meV per atom above another structure of this formula, one from the Materials Project in space group Pnma.", "In r²SCAN+rVV10, a gap as narrow as this crystal's is often half the real one, or less."]}, "run_times": {"this_property": ["r²SCAN DFPT Raman tensors and χ⁽²⁾ with their ground state (10 atoms, 36 k-points, 1,125-point k-mesh for the density and further k-points of its own for the field's response): 9.7 min on 16 vCPUs (AMD EPYC)."]}}